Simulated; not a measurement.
{"formula": "C11H11Br2N2Sb", "space_group": "P2_1/m", "property": "electric field gradients and quadrupole couplings", "method": {"name": "r²SCAN+rVV10", "program": "dft", "known_error": "In our tests on 74 crystals, 83 quadrupole couplings of various elements lay typically 10% from the measured ones, and within 25% four times in five, though small ones can be far off."}, "notes": ["The gradients are for atoms at rest. Vzz is the tensor's principal value of largest size. A coupling is the size of eQVzz/h, for the isotope's tabulated quadrupole moment Q (Stone, IAEA, INDC(NDS)-0833, 2021). A site's number counts its element's sites in the structure's order.", "Spin–orbit coupling is left out, which can move the gradients at and beside Sb. In our tests it moved some heavy elements' by next to nothing, and Bi's in Bi₂Se₃ by over half.", "Our tests had no ²H, and no ¹⁴N in a molecule. Where water or a CH₃, NH₃ or NH₄ group turns, a measured coupling is an average, and can be far smaller.", "The remaining notes are on the crystal's structure and ground state.", "In a crystal of molecules, the gap in r²SCAN+rVV10 was typically 35 to 45% narrower than by G₀W₀ in our tests."], "caution": "Some of these results are doubtful; see the notes after them.", "structure": {"cell": {"a": 5.639, "b": 16.418, "c": 6.989, "beta": 97.15}, "sites": [["N", "4f", 0.1374, 0.1683, 0.1591], ["H", "2e", 0.1397, 0.25, 0.628], ["H", "4f", 0.0169, 0.5274, 0.2425], ["H", "4f", 0.0384, 0.6955, 0.2208], ["H", "4f", 0.291, 0.0611, 0.0814], ["H", "4f", 0.2969, 0.5391, 0.5856], ["H", "4f", 0.3138, 0.6885, 0.5717], ["C", "2e", 0.0682, 0.25, 0.7652], ["C", "4f", 0.0001, 0.5382, 0.7518], ["C", "4f", 0.0266, 0.7052, 0.7461], ["C", "4f", 0.1533, 0.0869, 0.1586], ["C", "4f", 0.1729, 0.5753, 0.6564], ["C", "4f", 0.1845, 0.6595, 0.6514], ["Sb", "2e", 0.3733, 0.25, 0.9793], ["Br", "4f", 0.4895, 0.6125, 0.2244]], "relaxed_in": "r²SCAN+rVV10", "starting_structure": "a measured one from the Crystallography Open Database"}, "values": {"sites": {"N": {"Vzz_1e21_V_per_m2": -5.44, "asymmetry": 0.06, "isotope": "14N", "quadrupole_coupling_size_MHz": 2.69, "highest_NQR_line_MHz": 2.05}, "H1": {"Vzz_1e21_V_per_m2": 2.94, "asymmetry": 0.01, "isotope": "2H", "quadrupole_coupling_size_MHz": 0.203, "highest_NQR_line_MHz": 0.153}, "H2": {"Vzz_1e21_V_per_m2": 2.84, "asymmetry": 0.04, "isotope": "2H", "quadrupole_coupling_size_MHz": 0.196, "highest_NQR_line_MHz": 0.149}, "H3": {"Vzz_1e21_V_per_m2": 2.81, "asymmetry": 0.01, "isotope": "2H", "quadrupole_coupling_size_MHz": 0.194, "highest_NQR_line_MHz": 0.146}, "H4": {"Vzz_1e21_V_per_m2": 2.68, "asymmetry": 0.07, "isotope": "2H", "quadrupole_coupling_size_MHz": 0.185, "highest_NQR_line_MHz": 0.142}, "H5": {"Vzz_1e21_V_per_m2": 2.81, "asymmetry": 0.03, "isotope": "2H", "quadrupole_coupling_size_MHz": 0.194, "highest_NQR_line_MHz": 0.147}, "H6": {"Vzz_1e21_V_per_m2": 2.85, "asymmetry": 0.06, "isotope": "2H", "quadrupole_coupling_size_MHz": 0.197, "highest_NQR_line_MHz": 0.151}, "C1": {"Vzz_1e21_V_per_m2": 1.11, "asymmetry": 0.19}, "C2": {"Vzz_1e21_V_per_m2": 3.35, "asymmetry": 0.09}, "C3": {"Vzz_1e21_V_per_m2": -2.22, "asymmetry": 0.93}, "C4": {"Vzz_1e21_V_per_m2": -3.23, "asymmetry": 1.0}, "C5": {"Vzz_1e21_V_per_m2": 4.18, "asymmetry": 0.05}, "C6": {"Vzz_1e21_V_per_m2": 3.08, "asymmetry": 0.22}, "Sb": {"Vzz_1e21_V_per_m2": -69.1, "asymmetry": 0.03, "isotope": "121Sb", "quadrupole_coupling_size_MHz": 907, "highest_NQR_line_MHz": 272}, "Br": {"Vzz_1e21_V_per_m2": 21.0, "asymmetry": 0.21, "Vzz_axis": "towards a neighbouring Sb", "isotope": "79Br", "quadrupole_coupling_size_MHz": 157, "highest_NQR_line_MHz": 79.0}}}, "ground_state": {"method": "r²SCAN+rVV10", "program": "dft", "energy_above_hull_meV_per_atom": 211, "magnetic_order": "none"}, "notes_on_the_results": {"notes": ["By Löwdin's projections, Br's p orbital along the axis of Vzz holds 1.70 electrons, and the two across it 1.94 each on average. These counts move charge from anions to cations, so they compare only between sites with like neighbours, and to about 0.03 electron. In our tests such counts followed large changes of a gradient, but not always those of about 10%.", "Where the asymmetry is near 1, Vzz's sign and axis say little."]}, "run_times": {"this_property": ["r²SCAN+rVV10 single point with electric field gradients (54 atoms, 72 k-points): 22 s on 16 vCPUs (AMD EPYC).", "r²SCAN+rVV10 single point (54 atoms, 72 k-points): 33 s on 16 vCPUs (AMD EPYC).", "Together these used 15 vCPU-minutes."]}}